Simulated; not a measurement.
{"formula": "KLiBeF4", "space_group": "P6_3", "property": "lattice thermal conductivity", "of": {"temperature_K": 600}, "method": {"name": "the phonons' Boltzmann equation with three-phonon, four-phonon and isotope scattering, and wave-like tunnelling between branches, on forces from r²SCAN", "program": "The DFT code, phono3py 4.13 and FourPhonon 1.3, with our own scripts for the force constants", "known_error": "In our tests near 300 K, some in PBEsol, crystals that were too anharmonic for this method or had imaginary modes came out at 0.3 to 4 times the measured value."}, "notes": ["The crystal is taken as perfectly ordered, and any mixing of its elements on one kind of site, as in a solid solution, would usually lower the conductivity, and greatly if their masses differ widely.", "An element's sites are numbered in the order in which the structure lists them.", "Wavevectors q are in the reciprocal axes of the conventional cell.", "The remaining notes are on the crystal's structure and ground state.", "The gap of a halide in r²SCAN is typically 25 to 35% too narrow, by our tests."], "caution": "Some of these results are doubtful; see the notes after them.", "values": {"conductivity_W_per_m_K": null}, "structure": {"cell": {"a": 5.016, "c": 8.602}, "sites": [["K", "2a", 0, 0, 0], ["Li", "2b", "1/3", "2/3", 0.1949], ["Be", "2b", "1/3", "2/3", 0.8028], ["F", "2b", "1/3", "2/3", 0.9832], ["F", "6c", 0.0395, 0.6654, 0.7472]], "relaxed_in": "r²SCAN", "starting_structure": "a calculated one from the Materials Project"}, "ground_state": {"method": "r²SCAN", "program": "dft", "energy_above_hull_meV_per_atom": 0, "magnetic_order": "none"}, "notes_on_the_results": {"notes": ["The conductivity isn't settled, since at 600 K the calculated widths of its phonons are on average 49.5% of their frequencies, counting none as over 100%, and we trust this perturbation theory only up to 8%. Without four-phonon scattering, whose calculated rates are unsure once they are so high, the mean width would be 27.4%. The fitted force constants give no imaginary phonon.", "The solution itself came to 0.74 W/(m K), as a mean over directions. That and the figures below may be far off, and count as no values. In our tests, crystals that were too anharmonic mostly came out at 0.4 to 0.9 times their measured conductivities, but CuI at 4 times. The force constants were fitted to the forces in 100 randomly displaced supercells, with Born charges found by perturbation theory with r²SCAN.", "By direction, the solution came to 0.71 W/(m K) in the plane of a and b, and 0.80 along c.", "The heat capacity is 2.85 MJ/(m³ K). In displacements as large as classical thermal motion's, the cubic forces are 29% of the harmonic ones. The strongest bonds set that figure, which says little of a loosely held atom. Over all the modes, most of which carry little heat, the phonons' widths are on average 49.5% of their frequencies, and would be 27.4% without four-phonon scattering. Four-phonon collisions make 53% of the scattering of those that carry the heat.", "Half of the heat is carried by phonons below 167 cm⁻¹, and nine tenths below 485, in a spectrum that reaches 904 and whose widest gap runs from 628 to 795. Half is carried by free paths of over 0.16 nm, in modes that hold 8.2% of the heat capacity. Half is carried by phonons that are faster than 1.5 km/s, and half by those that live longer than 0.12 ps. These medians follow whichever modes still carry the heat, so more scattering can raise them.", "By frequency, in steps of 100 cm⁻¹ from zero, the shares of the heat are 43, 12, 7, 21, 8, 2, 1, 0 and 5%. By branch, counted from the lowest at each wavevector, the first 6 carry 6, 9, 5, 3, 13 and 3%, and the other 36 together 61%.", "These are the 8 modes with the largest shares of the heat on this mesh of 605 wavevectors, each with its number of equivalent wavevectors, its frequency, speed and lifetime, and their joint share: branch 5 at q = (0, 0, 1/5), ×2, 46 cm⁻¹, 5.8 km/s, 1.1 ps, 7.7%; branch 1 at q = (1/11, 0, 0), ×6, 18 cm⁻¹, 2.5 km/s, 1.2 ps, 3.5%; branch 5 at q = (1/11, 0, 1/5), ×12, 55 cm⁻¹, 4.5 km/s, 0.16 ps, 3.0%; branch 3 at q = (1/11, 0, 0), ×6, 34 cm⁻¹, 4.5 km/s, 0.21 ps, 2.0%; branch 2 at q = (1/11, 0, 0), ×6, 20 cm⁻¹, 2.9 km/s, 0.42 ps, 1.6%; branch 2 at q = (0, 0, 1/5), ×2, 25 cm⁻¹, 3.1 km/s, 0.77 ps, 1.5%; branch 2 at q = (1/11, 0, 1/5), ×12, 30 cm⁻¹, 2.2 km/s, 0.35 ps, 1.5%; branch 7 at q = (1/11, 0, 2/5), ×12, 89 cm⁻¹, 4.0 km/s, 0.10 ps, 1.2%. The modes nearest Γ also stand for the longer waves that the mesh misses, so their shares, and those of the lowest frequencies, depend on the mesh. The four-phonon rates are sampled at random, so the lifetime and share of a mode that is scattered mostly that way can be far off.", "It would be 20% higher without four-phonon scattering, the same with one isotope of each element, and the same by relaxation times. Tunnelling between modes gives 90% of it, or 0.66 W/(m K), which is left out of the shares of the heat above. In grains of 100 nm, whose walls scatter every phonon, it is 0.74 W/(m K), or 100% as much. Of the heat in those grains, tunnelling aside, half is carried below 172 cm⁻¹ and nine tenths below 485, and the lowest three branches carry 20%. With the bulk crystal's tunnelling, the conductivity within such a grain is 0.71 W/(m K) along a, 0.71 along b and 0.80 along c. Tunnelling isn't calculated again for the mean values without four-phonon scattering, with one isotope of each element and in grains, but is held at 0.66 W/(m K).", "By the fitted force constants, the lowest optical mode at Γ is 56 cm⁻¹, with 90% of its kinetic energy on F (83% on F2); and the lowest mode of the waves that double the cell, at A, is 24 cm⁻¹, with 86% of its kinetic energy on F (70% on F2 and 16% on F1) and 11% on K. Under 40 cm⁻¹ the fit can be off by tens of cm⁻¹, and can hide a weak instability.", "At 600 K its phonons are strongly damped. Heat then also shifts their frequencies, which is left out, and can change the value by a third or more.", "A separate calculation of its harmonic spectrum, by frozen waves, found no imaginary mode at its own wavevectors."]}, "run_times": {"this_property": ["Drawing of randomly displaced supercells: 2 s on 4 vCPUs (Intel Xeon).", "r²SCAN single point, 72 runs: from 6 s (70 atoms, 4 k-points) to 15 s (70 atoms, 2×2×2 k-mesh) on 16 vCPUs, summing to 12 min.", "r²SCAN single point, 32 runs: from 11 s (42 atoms, 6 k-points) to 27 s (56 atoms, 6 k-points) on 4 vCPUs, summing to 9.4 min.", "r²SCAN DFPT permittivity and Born charges with their ground state (14 atoms, 75 k-points, further k-points of its own for the field's response): 8 s on 16 vCPUs (AMD EPYC).", "phono3py and FourPhonon, phonon Boltzmann transport with three-phonon scattering and randomly sampled four-phonon processes, after a fit of force constants to given forces (14 atoms, 605 three-phonon q-points): 3.6 min on 16 vCPUs (Intel Xeon).", "Together these used 4.9 vCPU-hours."]}}